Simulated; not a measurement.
{"formula": "Li5TlO4", "space_group": "P4_2/nmc", "property": "elastic stiffness", "method": {"name": "r²SCAN, from the stresses under strains of about 1% with the atoms relaxed, at 0 K", "program": "dft", "known_error": "In our tests of r²SCAN on semiconductors and insulators without moments, the bulk modulus was typically 6% from the measured one (167 crystals), and the shear modulus 4%, mostly too high (57)."}, "notes": ["The constants are the independent ones, in Voigt's notation, with x along a and y in the plane of a and b.", "The first three moduli are a polycrystal's, as Hill's means of Reuss's and Voigt's bounds, and they give the sound speeds and the Debye temperature. The hydrostatic bulk modulus is a single crystal's, in the limit of zero pressure. The minimum conductivity is Cahill's estimate of what vibrations alone would carry in the same solid fully disordered, at high temperature, and isn't the crystal's.", "An elastically stable crystal can still have unstable vibrations.", "The values leave out spin–orbit coupling.", "The remaining notes are on the crystal's structure and ground state.", "The gap in r²SCAN is typically 20 to 30% too narrow, by our tests."], "structure": {"origin_choice": 2, "cell": {"a": 13.197, "c": 4.707}, "sites": [["Li", "2a", 0.75, 0.25, 0.75], ["Li", "2b", 0.75, 0.25, 0.25], ["Li", "4d", 0.25, 0.25, 0.1543], ["Li", "8f", -0.0113, 0.0113, 0.25], ["Li", "8f", 0.1204, 0.8796, 0.25], ["Li", "16h", 0.11, 0.1413, 0.6849], ["Tl", "8g", 0.25, 0.5231, 0.7113], ["O", "8g", 0.25, 0.1338, 0.9117], ["O", "8g", 0.25, 0.6359, 0.0238], ["O", "16h", 0.0101, 0.1143, 0.9699]], "relaxed_in": "r²SCAN", "starting_structure": "a measured one from the Crystallography Open Database"}, "values": {"bulk_modulus_GPa": 84.8, "shear_modulus_GPa": 48.3, "young_modulus_GPa": 122, "poisson_ratio": 0.26, "elastically_stable": true, "elastic_constants_GPa": {"C11": 145, "C12": 52.4, "C13": 55.3, "C33": 147, "C44": 55.7, "C66": 40.4}, "density_g_per_cm3": 4.91, "hydrostatic_bulk_modulus_GPa": 84.8, "bulk_modulus_bounds_GPa": [84.8, 84.8], "shear_modulus_bounds_GPa": [47.9, 48.6], "universal_anisotropy_index": 0.08, "bulk_over_shear_modulus": 1.76, "young_moduli_along_x_y_z_GPa": [116, 116, 116], "linear_compressibilities_along_x_y_z_per_TPa": [4.01, 4.01, 3.78], "longitudinal_sound_speed_km_per_s": 5.51, "transverse_sound_speed_km_per_s": 3.14, "mean_sound_speed_km_per_s": 3.48, "debye_temperature_K": 478, "minimum_lattice_thermal_conductivity_W_per_m_K": 1.4}, "ground_state": {"method": "r²SCAN", "program": "dft", "energy_above_hull_meV_per_atom": 0, "magnetic_order": "none"}, "run_times": {"this_property": ["r²SCAN relaxation in a fixed cell for the elastic constants, 5 runs (80 atoms, 24 k-points): from 23 s (3 steps) to 65 s (5 steps) on 16 vCPUs (Intel Xeon), summing to 4.0 min."]}}